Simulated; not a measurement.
{"formula": "Li4US5", "space_group": "I4/m", "property": "refractive index and optical absorption", "method": {"name": "r²SCAN with spin–orbit coupling, by independent particles, with the shift that would give HSE06's gap without the coupling, and without excitons, local fields or phonons", "program": "dft", "known_error": "In our tests it missed 15 measured gaps of compounds of Tl, Pb or Bi by 0.4 eV on average, mostly too low, and eight refractive indices were 4% too high."}, "notes": ["Each transition is smeared by 0.1 eV, which limits how well an onset is placed.", "The remaining notes are on the crystal's structure and ground state.", "The gap in r²SCAN is typically 20 to 30% too narrow, by our tests.", "With spin–orbit coupling a gap in r²SCAN is usually too narrow, so it needn't be nearer the real one than the gap without."], "caution": "Some of these results are doubtful; see the notes after them.", "structure": {"cell": {"a": 8.292, "c": 5.298}, "sites": [["Li", "8h", 0.199, 0.3897, 0], ["U", "2a", 0, 0, 0], ["S", "2b", 0, 0, 0.5], ["S", "8h", 0.0896, 0.7118, 0]], "relaxed_in": "r²SCAN", "starting_structure": "a calculated one from the Alexandria database"}, "values": {"refractive_index_at_long_wavelengths": 2.66, "electronic_permittivity": 7.1, "refractive_index_at_589_nm": 2.87, "refractive_index_at_589_nm_by_polarisation": {"across c": 2.96, "along c": 2.87}, "birefringence_at_long_wavelengths": 0.013, "birefringence_at_589_nm": 0.087, "abbe_number": null, "onset_of_direct_absorption_at_1_per_μm_eV": 1.87, "onset_above_band_gap_eV": 0.02, "onset_of_direct_absorption_at_10_per_μm_eV": 1.91, "direct_absorption_at_589_nm_per_μm": 21, "efficiency_of_an_ideal_solar_cell_0.5_μm_thick_by_direct_absorption_percent": 25.4}, "ground_state": {"method": "r²SCAN", "program": "dft", "energy_above_hull_meV_per_atom": 22, "magnetic_order": "none"}, "notes_on_the_results": {"notes": ["Every transition is moved up by 0.89 eV, which without the coupling would make the least direct gap 2.07 eV, as in HSE06. The coupling narrows r²SCAN's least direct gap by 0.20 eV, to 0.97 eV, which the shift makes 1.87 eV. It narrows r²SCAN's band gap by 0.22 eV, and the same change turns the 2.06 eV in HSE06 into 1.85 eV.", "Up to 9 eV, the mean ε₂, smoothed by 0.1 eV, has 5 peaks, of which the lowest in energy and the most prominent are 5.1 at 2.1 eV, 6.0 at 2.9 eV, 5.8 at 3.6 eV and 5.6 at 5.5 eV.", "Light of 589 nm lies above the direct gap, so the index there is the real part of a complex one, which we haven't tested and which can change fast with the wavelength. The mean index doesn't rise from 656 nm to 486, where it is 3.53 and 3.08, so it has no Abbe number.", "Sunlight (AM1.5G) offers 18.3 mA/cm² above the band gap of 1.85 eV, of which a film 500 nm thick on a mirror, with no reflection at its front, absorbs 17.8. With only the radiative loss of a perfect absorber with that gap, a film's efficiency would be 25.4%.", "Without the coupling, by the same functional and shift, absorption would reach 1 per μm at 2.07 eV, which is 0.01 eV above its band gap of 2.06 eV; at 589 nm the absorption would be 2.7 per μm and the index 3.63; a film's efficiency would be 21.2%.", "With an empty 5f shell, the real absorption can begin far under HSE06's gap. UO₃'s begins about 1 eV under it (Wei et al., Chem. Sci. 16, 6744, 2025), and uranyl salts absorb from 2.5 eV (Skrodzki et al., Sci. Rep. 8, 11629, 2018), though our HSE06 gives UO₂F₂ a gap of 5.0 eV. r²SCAN misplaces the f levels of uranium, so the transitions from or to them are unreliable.", "HSE06's own gap with the coupling is 1.74 eV, where this spectrum takes 1.85."]}, "run_times": {"this_property": ["r²SCAN single point (10 atoms, 45 k-points): 5 s on 4 vCPUs (AMD EPYC).", "HSE06 single point with band energies (10 atoms, 5×5×5 k-mesh, bands at 8 k-points): 2.4 min on 16 vCPUs (AMD EPYC).", "r²SCAN+SOC single point with band energies (10 atoms, 45 k-points, with a search for the band edges over many further k-points): 6 s on 16 vCPUs (Intel Xeon).", "r²SCAN+SOC single point with independent-particle optics (10 atoms, 7×7×7 k-mesh, 21×21×21 k-mesh for the optics, 98 empty bands): 17 min on 32 vCPUs (AMD EPYC).", "r²SCAN single point with independent-particle optics (10 atoms, 7×7×7 k-mesh, 21×21×21 k-mesh for the optics, 77 bands): 67 s on 16 vCPUs (Intel Xeon).", "r²SCAN single point with independent-particle optics (10 atoms, 96 k-points, 48-point k-mesh for the optics, 77 bands, k·p interpolation between the k-points): 24 s on 4 vCPUs (AMD EPYC).", "Together these used 10 vCPU-hours."]}}